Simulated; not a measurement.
{"formula": "LaPd6Au6", "space_group": "Immm", "property": "plasma frequency and Fermi velocity", "method": {"name": "r²SCAN", "program": "The DFT code and BoltzTraP2 26.3.1", "known_error": "In our tests on 28 metals, its plasma frequencies missed the measured ones by 13% in the median and were mostly too high, most of all in the magnets Fe and FeSn, at 1.7 and 2.6 times the measured."}, "notes": ["BoltzTraP2 interpolated the bands from 991 irreducible k-points. The sums over the Fermi surface are at 300 K, without spin–orbit coupling. The plasma frequency is Drude's, unscreened. All electrons are taken to have one mean free path λ, which isn't calculated. Correlations that make electrons heavier are left out."], "values": {"plasma_frequency_eV": 4.22, "rms_fermi_velocity_1e5_m_per_s": 5.31, "resistivity_times_mean_free_path_1e-16_ohm_m2": 15.8, "lowest_plasma_frequency_eV": 4.04, "highest_plasma_frequency_eV": 4.45, "resistivity_times_mean_free_path_along_best_axis_1e-16_ohm_m2": 13.9, "resistivity_times_mean_free_path_along_worst_axis_1e-16_ohm_m2": 19.4}, "structure": {"cell": {"a": 5.437, "b": 9.188, "c": 9.292}, "sites": [["La", "2a", 0, 0, 0], ["Pd", "4h", 0, 0.27, 0.5], ["Pd", "8k", 0.25, 0.25, 0.25], ["Au", "4g", 0, 0.3392, 0], ["Au", "4i", 0, 0, 0.3471], ["Au", "4j", 0.5, 0, 0.2014]], "relaxed_in": "r²SCAN", "starting_structure": "a calculated one from the Alexandria database"}, "ground_state": {"method": "r²SCAN", "program": "dft", "energy_above_hull_meV_per_atom": 38, "magnetic_order": "none"}, "notes_on_the_results": {"notes": ["The plasma frequency is 4.45 eV along c, 4.16 along a and 4.04 along b, with a root mean square of 4.22. On their own k-mesh, these sums have 0.43 states per eV and atom at the Fermi level.", "The resistivity times λ is 13.9 × 10⁻¹⁶ Ω m² along c, 15.0 along a and 19.4 along b, with a harmonic mean of 15.8."]}, "run_times": {"this_property": ["r²SCAN single point with band energies, 8 runs (13 atoms, 180 k-points): from 11 s (bands at 59 k-points) to 39 s (bands at 390 k-points) on 16 vCPUs, summing to 3.6 min.", "BoltzTraP2, band interpolation and Boltzmann transport, 4 runs (13 atoms): from 4 s (7 bands, 59 irreducible k-points) to 8 s (8 bands, 991 irreducible k-points) on 4 vCPUs (AMD EPYC), summing to 23 s.", "Together these used 59 vCPU-minutes."]}}